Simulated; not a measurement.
{"material": "amorphous Hf₃₁La₂₄Sr₂₄Al₂₁ oxide", "family": "amorphous high-κ oxides", "design": {"base": "Hf", "second": "Al", "second_percent": 21, "third": "Sr", "third_percent": 24, "fourth": "La", "fourth_percent": 24, "nitrogen": 0}, "nominal_atomic_percent": {"Al": 8.28, "Hf": 12.23, "La": 9.47, "O": 60.55, "Sr": 9.47}, "method": "One cell of this glass, which learned potentials quenched from the melt and DFT then relaxed. One cell's values scatter about the glass's. Springs kept the hot anions from pairing. So fast a quench leaves more disorder than a real glass has, and the composition may really crystallise or unmix. VASP then calculated the cells in r²SCAN+rVV10 at one k-point, without spin. A learned potential proposes how the ions follow a strain or a field, and directions in which it slides are pinned. That can leave one cell's modulus a fifth too high. The moduli are Voigt's averages, an upper bound. Neighbours are counted within 1.32 times the cation's usual distance to its three nearest anions, and their means are over the cations. The mean bond length averages each kind of bond's median. The formation energy is from the elements' crystals and molecules, with no correction. The electrons' responses are plain r²SCAN's. The spectrum is of independent electrons on a finer mesh, with the empty bands raised by HSE06's shift. Tauc's line is fitted where α is 30,000 to 200,000 per cm, and no gap is given where it ends well below the cells' lowest transitions. The index is at 633 nm, from ε∞ in a finite field, with that spectrum's dispersion.", "check_against_measurements": {"summary": "Against measurements on dense films and bulk glasses of oxides and oxynitrides, this method's mean error, and its root-mean-square error in a change, were: density 1% low and 5% (45 cases); Young's modulus 18% low and 21% (29 cases); index 1% high and 3% (34 cases); dielectric constant κ 3% low and 37% (76 cases); Tauc gap 13% low and 23% (31 cases, and 1 with no value). Over amorphous materials of all sorts, they were 1% high and 2% for 50 bond lengths, and 1% high and 13% for 53 coordination numbers. No formation energy or thermal conductivity was compared.", "properties": {"density": {"bar": "met", "least_change_taken_as_resolved": "12%"}, "Young's modulus": {"bar": "missed, with an error in a change of 21% (23% among films), against a bar of 11% and 64% for predicting no change", "least_change_taken_as_resolved": "26%"}, "refractive index": {"bar": "missed, with an error in a change of 4.1% among films, against a bar of 3.5% and 19% for predicting no change", "least_change_taken_as_resolved": "7%"}, "dielectric constant κ": {"bar": "missed, with an error in a change of 37% (45% among films), against a bar of 15% and 90% for predicting no change", "least_change_taken_as_resolved": "57%"}, "Tauc gap": {"bar": "missed, with an error in a change of 23%, against a bar of 9% and 39% for predicting no change", "least_change_taken_as_resolved": "26%"}, "mean bond length": {"bar": "missed, with an error in a change of 2.7% among films, against a bar of 2% and 22% for predicting no change", "least_change_taken_as_resolved": "4%"}, "mean coordination number": {"bar": "missed, with an error in a change of 13% (15% among films), against a bar of 10% and 69% for predicting no change", "least_change_taken_as_resolved": "17%"}}}, "atoms_in_the_cell": {"Al": 9, "Hf": 12, "La": 9, "O": 61, "Sr": 10}, "density_g_per_cm3": 6.083, "youngs_modulus_gpa": 88.714, "mean_coordination": 5.9, "mean_bond_length_angstrom": 2.269, "formation_energy_ev_per_atom": -3.52, "static_dielectric_constant": 15.162, "refractive_index": 1.901, "tauc_gap_ev": 5.475, "bulk_modulus_gpa": 73.928, "shear_modulus_gpa": 34.121, "electronic_dielectric_constant": 3.52, "hse06_gap_between_levels_at_gamma_ev": 4.882, "failures": [], "structure_from_the_learned_potential": {"cubic_cell_side_angstrom": 11.477, "positions_angstrom": {"Al": [[7.453, 7.305, 6.201], [7.856, 1.288, 3.537], [5.503, 1.986, 5.756], [11.394, 1.05, 11.241], [7.04, 9.981, 8.124], [8.725, 6.383, 1.148], [2.53, 4.589, 11.172], [5.321, 8.145, 0.515], [0.482, 6.457, 1.203]], "Hf": [[5.786, 4.784, 0.357], [10.671, 8.153, 10.152], [1.525, 4.36, 5.143], [6.557, 8.005, 3.297], [9.172, 11.374, 9.246], [4.19, 10.108, 2.201], [10.242, 2.813, 4.372], [3.764, 0.247, 8.025], [6.035, 2.718, 9.368], [2.795, 0.995, 11.161], [1.549, 5.995, 8.077], [9.649, 5.561, 7.042]], "La": [[0.686, 10.308, 7.738], [4.446, 2.416, 2.85], [1.589, 0.793, 4.924], [10.414, 4.786, 10.509], [3.285, 8.533, 9.485], [8.875, 9.887, 1.174], [7.299, 6.835, 9.418], [9.333, 10.233, 5.21], [0.701, 2.613, 8.195]], "O": [[2.821, 2.921, 0.255], [9.818, 0.261, 11.165], [0.177, 5.813, 6.511], [7.171, 9.375, 4.515], [3.335, 6.72, 8.003], [4.307, 0.736, 6.088], [6.19, 9.422, 1.467], [8.226, 11.001, 7.355], [6.176, 4.685, 9.612], [10.06, 3.997, 8.328], [2.867, 10.805, 3.443], [1.201, 0.592, 0.93], [5.531, 10.793, 8.236], [3.362, 10.853, 10.016], [1.003, 7.523, 2.444], [10.342, 5.774, 1.485], [11.004, 9.315, 0.216], [6.305, 6.784, 4.934], [6.248, 1.291, 4.246], [1.126, 1.065, 9.948], [4.016, 5.484, 11.21], [9.18, 7.387, 5.862], [8.855, 7.612, 11.333], [9.697, 6.601, 8.935], [11.34, 1.44, 3.449], [1.467, 4.679, 9.683], [10.841, 2.725, 11.469], [11.412, 4.422, 3.827], [9.123, 4.175, 5.62], [8.194, 6.898, 2.734], [7.675, 1.527, 9.6], [4.232, 0.372, 1.117], [1.671, 5.169, 1.125], [5.12, 3.483, 4.947], [0.167, 10.424, 5.577], [0.281, 6.688, 10.962], [0.19, 2.668, 5.879], [1.924, 0.836, 7.327], [4.611, 8.595, 3.525], [2.817, 5.728, 4.727], [6.17, 2.517, 7.317], [0.954, 7.937, 8.774], [3.641, 8.76, 0.847], [7.694, 9.972, 9.784], [10.481, 0.916, 8.174], [7.902, 5.07, 0.286], [6.761, 8.434, 7.365], [2.264, 4.269, 7.069], [9.942, 9.444, 3.099], [5.358, 4.298, 2.245], [6.013, 2.78, 11.472], [8.963, 1.122, 4.929], [4.25, 1.729, 9.471], [8.553, 2.886, 3.045], [10.285, 9.714, 8.924], [7.552, 5.873, 7.271], [5.807, 6.77, 1.429], [5.505, 8.19, 10.29], [3.083, 9.843, 7.499], [2.416, 2.893, 3.964], [7.912, 0.377, 2.057]], "Sr": [[0.898, 3.018, 1.939], [5.852, 11.167, 10.775], [8.403, 2.274, 0.61], [3.322, 6.518, 2.57], [7.159, 4.634, 4.0], [10.562, 6.886, 3.881], [4.57, 5.283, 6.442], [4.882, 9.754, 5.701], [0.699, 9.927, 2.276], [8.614, 2.197, 7.149]]}}, "structure_relaxed_by_dft": {"cubic_cell_side_angstrom": 11.442, "positions_angstrom": {"Al": [[7.42, 7.436, 6.074], [7.823, 1.287, 3.48], [5.465, 1.904, 5.708], [11.377, 1.032, 11.188], [7.004, 9.947, 8.124], [8.702, 6.355, 1.132], [2.53, 4.599, 11.136], [5.33, 8.128, 0.559], [0.489, 6.443, 1.213]], "Hf": [[5.761, 4.783, 0.329], [10.653, 8.129, 10.115], [1.514, 4.373, 5.134], [6.545, 7.924, 3.306], [9.143, 11.358, 9.19], [4.197, 10.103, 2.237], [10.208, 2.821, 4.339], [3.742, 0.238, 8.018], [5.989, 2.712, 9.312], [2.803, 0.998, 11.136], [1.573, 5.985, 8.022], [9.595, 5.595, 7.002]], "La": [[0.689, 10.236, 7.683], [4.413, 2.416, 2.81], [1.6, 0.812, 4.896], [10.401, 4.79, 10.455], [3.264, 8.472, 9.567], [8.843, 9.869, 1.098], [7.262, 6.828, 9.336], [9.324, 10.217, 5.199], [0.7, 2.607, 8.168]], "O": [[2.841, 2.935, 0.26], [9.788, 0.279, 11.109], [0.189, 5.823, 6.464], [7.214, 9.033, 4.809], [3.353, 6.73, 7.973], [4.287, 0.637, 6.053], [6.215, 9.382, 1.529], [8.19, 10.946, 7.323], [6.119, 4.68, 9.523], [10.033, 4.005, 8.279], [2.816, 10.781, 3.411], [1.206, 0.611, 0.935], [5.519, 10.786, 8.245], [3.398, 10.81, 10.034], [0.993, 7.517, 2.46], [10.315, 5.741, 1.457], [10.997, 9.313, 0.21], [6.225, 6.677, 4.894], [6.211, 1.241, 4.183], [1.143, 1.018, 9.898], [3.999, 5.528, 11.151], [9.199, 7.406, 5.869], [8.849, 7.599, 11.297], [9.677, 6.604, 8.893], [11.285, 1.421, 3.421], [1.472, 4.69, 9.649], [10.842, 2.722, 11.375], [11.375, 4.425, 3.796], [9.092, 4.18, 5.579], [8.168, 6.827, 2.733], [7.651, 1.535, 9.541], [4.241, 0.395, 1.137], [1.686, 5.164, 1.141], [5.089, 3.424, 4.929], [0.193, 10.361, 5.5], [0.322, 6.693, 10.944], [0.184, 2.68, 5.848], [1.918, 0.819, 7.287], [4.63, 8.614, 3.567], [2.81, 5.763, 4.77], [6.12, 2.458, 7.274], [0.955, 7.902, 8.755], [3.655, 8.754, 0.881], [7.686, 9.951, 9.776], [10.441, 0.925, 8.102], [7.854, 5.084, 0.231], [6.678, 8.388, 7.405], [2.268, 4.243, 7.054], [9.813, 9.408, 3.08], [5.363, 4.278, 2.215], [5.984, 2.779, 11.407], [8.905, 1.13, 4.895], [4.196, 1.739, 9.438], [8.529, 2.88, 2.996], [10.264, 9.698, 8.902], [7.532, 5.928, 7.176], [5.773, 6.747, 1.488], [5.51, 8.171, 10.3], [3.05, 9.788, 7.571], [2.397, 2.913, 3.936], [7.86, 0.383, 1.99]], "Sr": [[0.882, 3.019, 1.919], [5.855, 11.161, 10.772], [8.389, 2.288, 0.567], [3.308, 6.511, 2.603], [7.122, 4.586, 3.997], [10.522, 6.862, 3.881], [4.627, 5.232, 6.47], [4.768, 9.523, 5.826], [0.654, 9.925, 2.321], [8.582, 2.219, 7.112]]}}, "run_times": ["melt and quench on the learned potential PET-MAD-S 1.6, 6 runs (99 to 104 atoms): 7,711 to 14,585 s each on 4 vCPUs (AMD EPYC).", "r²SCAN+rVV10 relaxation in VASP, 6 runs (99 to 104 atoms): 375 to 3,462 s each on 16 vCPUs (AMD EPYC).", "r²SCAN response to a field in VASP, 4 runs (99 to 104 atoms): 1,702 to 3,296 s each on 16 vCPUs (AMD EPYC, Intel Xeon).", "r²SCAN+rVV10 force constants in VASP, 4 runs (99 to 104 atoms): 722 to 2,166 s each on 16 vCPUs (AMD EPYC, Intel Xeon).", "r²SCAN+rVV10 elastic constants in VASP, 6 runs (99 to 104 atoms): 1,193 to 5,064 s each on 16 vCPUs (AMD EPYC, Intel Xeon).", "HSE06 levels in VASP, 4 runs (99 to 104 atoms): 250 to 338 s each on 16 vCPUs (Intel Xeon).", "r²SCAN optical spectrum in VASP, 4 runs (99 to 104 atoms): 823 to 1,212 s each on 16 vCPUs (AMD EPYC, Intel Xeon).", "r²SCAN response to a field in VASP (again, by damped steps, as the Born charges had missed their sum rule) (101 atoms): 3,997 s on 16 vCPUs (AMD EPYC)."]}